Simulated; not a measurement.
{"formula": "SiP2O7", "space_group": "P2_1/c", "property": "large polarons", "method": {"name": "r²SCAN, by Fröhlich's model and Feynman's solution of it, from the band masses, the Born charges and the vibrations at Γ", "program": "dft", "known_error": "In our tests on six simple semiconductors and halides, the electrons' coupling lay within 20% of the value that follows from measurements in five (listed by Devreese, arXiv:cond-mat/0004497) and was half of it in CuCl (whose measured phonon we took from memory), and holes, edges of d or f bands and compounds of Pb, Bi or Po weren't tested."}, "notes": ["Masses are in electron masses, at the polar phonons' energy from each band edge, and α is the Fröhlich coupling. The model leaves out short-range forces, which can trap a carrier whatever its α.", "The remaining notes are on the crystal's structure and ground state.", "The gap in r²SCAN is typically 20 to 30% too narrow, by our tests."], "values": {"electron_frohlich_coupling": 1.8, "electron_polaron_binding_meV": 201, "electron_polaron_mass_m_e": 0.75, "hole_frohlich_coupling": null, "hole_polaron_binding_meV": null, "hole_polaron_mass_m_e": null, "mean_longitudinal_polar_phonon_meV": 108}, "structure": {"cell": {"a": 4.729, "b": 12.032, "c": 9.079, "beta": 122.56}, "sites": [["Si", "4e", 0.068, 0.1494, 0.3467], ["P", "4e", 0.3308, 0.6974, 0.5525], ["P", "4e", 0.505, 0.5182, 0.804], ["O", "4e", 0.046, 0.7372, 0.5696], ["O", "4e", 0.1802, 0.0361, 0.262], ["O", "4e", 0.2187, 0.5646, 0.1421], ["O", "4e", 0.2436, 0.6874, 0.3672], ["O", "4e", 0.3515, 0.2363, 0.3358], ["O", "4e", 0.3877, 0.1108, 0.5631], ["O", "4e", 0.417, 0.5731, 0.6256]], "relaxed_in": "r²SCAN", "starting_structure": "a measured one from the Crystallography Open Database"}, "ground_state": {"method": "r²SCAN", "program": "dft", "energy_above_hull_meV_per_atom": 0, "magnetic_order": "none"}, "notes_on_the_results": {"notes": ["ε∞ is 2.61 and ε₀ is 6.02, and 1/ε∞ − 1/ε₀, as a mean over directions, is 0.217. The longitudinal polar modes that screen most lie between 72 and 163 meV.", "Electrons, at Γ: the conductivity mass is 0.53, and α uses ⟨√m⟩² = 0.53. Summed over the polar modes, α is 1.80, and with a mean phonon of 108 meV the length √(ħ/2mω) is 8.1 Å. The polaron is bound by 201 meV, and its mass is 0.75.", "Holes, at Γ: their bands are flat in some direction, so they have no mass, and the model doesn't apply."]}, "run_times": {"this_property": ["r²SCAN DFPT Γ-point phonons, permittivity and Born charges with their ground state (40 atoms, 24 k-points, further k-points of its own for the field's response): 89 s on 16 vCPUs (AMD EPYC).", "r²SCAN single point with band energies (40 atoms, 24 k-points, bands at 105 k-points): 36 s on 16 vCPUs (Intel Xeon).", "Together these used 33 vCPU-minutes."]}}